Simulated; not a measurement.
{"formula": "Ta2VSb", "space_group": "Ama2", "property": "optical response and colour of a metal", "method": {"name": "r²SCAN", "program": "dft", "known_error": "In our tests on 21 metals, its reflectance near 633 nm missed the measured one by 4 percentage points in the median, but by 19 to 28 in copper, TiN and AuAl₂, and in an earlier test by 38 in VN."}, "notes": ["The spectrum is that of independent particles, without local fields or spin–orbit coupling. The free electrons' damping isn't calculated, but taken as 0.1 eV. The transitions between bands are smeared by 0.1 eV, and their lifetimes, which would smooth peaks and dips, are left out.", "A reflectance is a flat surface's at normal incidence, and the colour is that of its mirror reflection in daylight. They and ε are means over polarisations. The film is free-standing and has that mean ε, and the sunlight is AM1.5G. The sphere is far smaller than the wavelength, and a value for a range is a mean over photon energy.", "The lowest plasmon is taken as the first energy at which ε₁ rises through zero with an ε₂ under 2, or under 5 if that zero is sharp. The strongest peak of energy loss can lie far higher. Over 8 eV ε₁ often grazes zero, so the plasmon can be many eV wide, and another zero could have counted. Its energy hasn't been tested against measurement."], "structure": {"cell": {"a": 5.217, "b": 7.247, "c": 7.291}, "sites": [["Ta", "4a", 0, 0, 0], ["Ta", "4b", 0.25, 0.1233, 0.3671], ["V", "4b", 0.25, 0.3702, 0.1167], ["Sb", "4b", 0.25, 0.2397, 0.7439]], "relaxed_in": "r²SCAN", "starting_structure": "a calculated one from the Open Quantum Materials Database"}, "values": {"unscreened_plasma_energy_of_free_electrons_eV": 2.17, "polarisation_of_plasmon_and_onset": "none, as they are those of the mean ε", "lowest_plasmon_eV": 20.49, "interband_onset_eV": null, "reflectance_percent": {"450 nm": 54, "550 nm": 58, "633 nm": 58, "650 nm": 58}, "permittivity_at_633_nm": {"ε1": 4.5, "ε2": 31}, "interband_ε2": {"0.5 eV": 80, "0.75 eV": 51, "1 eV": 36, "1.25 eV": 34, "1.5 eV": 34, "2 eV": 30, "3 eV": 19, "5 eV": 12}, "colour_CIELAB": {"L*": 81, "a*": -1, "b*": 4, "C*": 4}, "sunlight_absorbed_by_an_opaque_piece_percent": 41, "daylight_through_a_10_nm_film_percent": 16, "width_of_hyperbolic_range_eV": 0.0, "absorption_of_a_small_sphere_in_water_um2_per_um3": {"400 to 700 nm": 11, "700 to 1350 nm": 3.7}, "mean_interband_ε2_from_800_to_2500_nm": 44}, "ground_state": {"method": "r²SCAN", "program": "dft", "energy_above_hull_meV_per_atom": 34, "magnetic_order": "none"}, "notes_on_the_results": {"notes": ["The mean ε₁ first rises through zero at 0.35 eV, but with an ε₂ of 116 that is too damped to count as a plasmon. The lowest zero that is sharp, or has little loss, is the plasmon at 20.49 eV.", "The mean ε₂ of the transitions between bands is already over 1 at 0.3 eV, the lowest energy that is looked at, so no onset is given. A clear window, in which it stays under 1 just above the plasmon, is looked for only where the plasmon lies under 5 eV.", "The absorption of a small sphere of it in water has no strong, clear peak between 0.5 and 5 eV, but rises to 45 μm² per μm³ by 5 eV. The sphere's plasmon needs ε₁ near −3.5 and a small ε₂.", "From 2.23 eV to 3.99 eV, ε₁ is negative for one polarisation and positive for another, and that is the widest of several such stretches. But to count as hyperbolic it has to be larger in size than ε₂ in both, and no such range is 0.05 eV wide. Within that stretch it comes nearest at 2.93 eV, where ε is −1.8 + 22i along a, 1.6 + 19i along b and 0.95 + 17i along c."]}, "run_times": {"this_property": ["r²SCAN single point with independent-particle optics (8 atoms, 420 k-points, 210-point k-mesh for the optics, 130 bands, k·p interpolation between the k-points): 1.8 min on 4 vCPUs (AMD EPYC)."]}}